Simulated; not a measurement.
{"formula": "SrCdB2O5", "space_group": "C2/c", "property": "lattice thermal conductivity", "of": {"temperature_K": 300}, "method": {"name": "the phonons' Boltzmann equation with three-phonon, four-phonon and isotope scattering, and wave-like tunnelling between branches, on forces from r²SCAN", "program": "The DFT code, phono3py 4.13 and FourPhonon 1.3, with our own scripts for the force constants", "known_error": "In our test of r²SCAN near 300 K on 44 crystals that are bonded in three dimensions, it lay typically 13% above single crystals' measured values and 50% above polycrystals', and one in ten was off by a factor of 2."}, "notes": ["The conductivity is a mean over directions, for the perfect lattice as it is at 0 K, whether or not that survives to this temperature.", "The force constants were fitted to the forces in 70 randomly displaced supercells, with Born charges found by perturbation theory with r²SCAN.", "The strongest bonds set the cubic forces' share, which says little of a loosely held atom.", "The carriers' medians are weighted by the heat that each mode carries, and that of the free path needn't be the product of the other two. These medians follow whichever modes still carry the heat, so more scattering can raise them.", "Branches are counted from the lowest at each wavevector.", "The phonons' mesh has 150 wavevectors, and a listed mode's share of the heat is that of all its equivalent wavevectors together. The modes nearest Γ also stand for the longer waves that the mesh misses, so their shares, and those of the lowest frequencies, depend on the mesh.", "Tunnelling between branches is in the conductivity, and is left out of the shares of the heat and of the medians.", "An element's sites are numbered in the order in which the structure lists them.", "Wavevectors q are in the reciprocal axes of the conventional cell.", "The remaining notes are on the crystal's structure and ground state.", "The gap in r²SCAN is typically 20 to 30% too narrow, by our tests."], "values": {"conductivity_W_per_m_K": 2.2, "conductivity_by_axis_W_per_m_K": {"a": 2.5, "b": 2.3, "c": 2.0}, "principal_conductivities_W_per_m_K": [1.7, 2.3, 2.6], "isotopically_pure_conductivity_W_per_m_K": 2.2, "conductivity_in_100_nm_grains_W_per_m_K": 1.7, "conductivity_by_axis_within_one_100_nm_grain_W_per_m_K": {"a": 1.9, "b": 1.8, "c": 1.6}, "frequency_below_which_heat_is_carried_in_100_nm_grains_cm-1": {"50%": 53, "90%": 136}, "percent_of_heat_by_the_lowest_three_branches_in_100_nm_grains": 69, "lattice_thermal_diffusivity_mm2_per_s": 0.96, "isochoric_heat_capacity_MJ_per_m3_K": 2.3, "heat_carriers": {"median_free_path_nm": 28, "median_speed_km_per_s": 2.5, "median_lifetime_ps": 11, "percent_of_heat_capacity_that_carries_half_the_heat": 0.52}, "frequency_below_which_heat_is_carried_cm-1": {"50%": 44, "90%": 116}, "percent_of_heat_by_frequency_cm-1": {"0 to 20": 6, "20 to 40": 37, "40 to 60": 28, "60 to 80": 13, "80 to 100": 3, "100 to 120": 3, "120 to 140": 2, "140 to 160": 1, "160 to 180": 1, "over 180": 5}, "percent_of_heat_by_branch": {"1": 29, "2": 33, "3": 15, "4": 2, "5": 6, "6": 1, "7 to 108": 14}, "modes_that_carry_the_most_heat": [{"branch": 2, "at": "q = (1/5, 1/5, 0)", "equivalent_wavevectors": 4, "frequency_cm-1": 33, "speed_km_per_s": 3.1, "lifetime_ps": 26, "percent_of_heat": 5.4}, {"branch": 3, "at": "q = (1/5, 0, 0)", "equivalent_wavevectors": 2, "frequency_cm-1": 49, "speed_km_per_s": 5.2, "lifetime_ps": 12, "percent_of_heat": 4.6}, {"branch": 3, "at": "q = (0, 1/5, 0)", "equivalent_wavevectors": 2, "frequency_cm-1": 35, "speed_km_per_s": 5.2, "lifetime_ps": 17, "percent_of_heat": 4.1}, {"branch": 2, "at": "q = (0, 1/5, 0)", "equivalent_wavevectors": 2, "frequency_cm-1": 19, "speed_km_per_s": 2.9, "lifetime_ps": 51, "percent_of_heat": 3.9}, {"branch": 2, "at": "q = (1/5, 0, 0)", "equivalent_wavevectors": 2, "frequency_cm-1": 25, "speed_km_per_s": 2.8, "lifetime_ps": 34, "percent_of_heat": 3.7}, {"branch": 1, "at": "q = (0, 1/5, 1/3)", "equivalent_wavevectors": 4, "frequency_cm-1": 29, "speed_km_per_s": 2.4, "lifetime_ps": 22, "percent_of_heat": 3.3}, {"branch": 1, "at": "q = (1/5, 1/5, 0)", "equivalent_wavevectors": 4, "frequency_cm-1": 26, "speed_km_per_s": 2.3, "lifetime_ps": 21, "percent_of_heat": 2.5}, {"branch": 1, "at": "q = (0, 1/5, 0)", "equivalent_wavevectors": 2, "frequency_cm-1": 17, "speed_km_per_s": 2.5, "lifetime_ps": 44, "percent_of_heat": 2.5}], "heat_capacity_weighted_anharmonic_linewidth_percent_of_frequency": 3.2, "cubic_forces_at_classical_thermal_displacements_percent_of_harmonic": 14, "four_phonon_percent_of_heat_carrying_phonons_scattering": 13, "tunnelling_percent_of_conductivity": 19}, "structure": {"cell": {"a": 7.64, "b": 10.175, "c": 11.148, "beta": 99.21}, "sites": [["Sr", "4e", 0, 0.1311, 0.25], ["Sr", "4e", 0, 0.684, 0.25], ["Cd", "8f", 0.1635, 0.4017, 0.4429], ["B", "8f", 0.0928, 0.1361, 0.004], ["B", "8f", 0.228, 0.4035, 0.1688], ["O", "8f", 0.0612, 0.195, 0.4763], ["O", "8f", 0.1122, 0.1155, 0.8809], ["O", "8f", 0.1207, 0.4941, 0.6269], ["O", "8f", 0.2078, 0.3216, 0.2606], ["O", "8f", 0.2185, 0.0961, 0.0963]], "relaxed_in": "r²SCAN", "starting_structure": "a measured one from the Crystallography Open Database"}, "ground_state": {"method": "r²SCAN", "program": "dft", "energy_above_hull_meV_per_atom": 0, "magnetic_order": "none"}, "notes_on_the_results": {"notes": ["The direction of the lowest principal value lies 24° from the normal to a and b.", "The conductivity would be 13% higher without four-phonon scattering, and unchanged in the relaxation-time approximation.", "Our own correction for the longest sound waves, which phono3py's mesh samples poorly, gives 16% of the conductivity.", "The grains' walls are taken to scatter every phonon. The conductivity in grains includes 0.41 W/(m K) of tunnelling, which was calculated again with the walls' scattering added to the modes' widths. The values by axis within one grain include tunnelling.", "Tunnelling isn't calculated again for the mean values without four-phonon scattering and with one isotope of each element, but is held at 0.41 W/(m K).", "By the fitted force constants, the lowest optical mode at Γ is 66 cm⁻¹, with 57% of its kinetic energy on Sr (35% on Sr1 and 22% on Sr2) and 36% on O (17% on O2 and 11% on O5); and the lowest mode of the waves that double the cell, at q = (0, 0, 1/2), is 36 cm⁻¹, with 38% of its kinetic energy on Sr (20% on Sr1 and 18% on Sr2), 33% on Cd and 24% on O. Under 40 cm⁻¹ the fit can be off by tens of cm⁻¹, and can hide a weak instability. A mode can be low because its atoms are heavy, so these shares needn't show which atom is held most loosely.", "A separate calculation of its harmonic spectrum, by frozen waves, found no imaginary mode at its own wavevectors."]}, "run_times": {"this_property": ["Drawing of randomly displaced supercells: 4 s on 4 vCPUs (Intel Xeon).", "r²SCAN single point, 74 runs: from 12 s (108 atoms, 2 k-points) to 72 s (180 atoms, 6 k-points) on 16 vCPUs, summing to 34 min.", "r²SCAN DFPT permittivity and Born charges with their ground state (36 atoms, 24 k-points, further k-points of its own for the field's response): 60 s on 16 vCPUs (Intel Xeon).", "phono3py and FourPhonon, phonon Boltzmann transport with three-phonon scattering and randomly sampled four-phonon processes, after a fit of force constants to given forces (36 atoms, 150 three-phonon q-points): 12 min on 16 vCPUs (Intel Xeon).", "Together these used 13 vCPU-hours."]}}